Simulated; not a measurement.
{"formula": "Ni3Si", "space_group": "Pm-3m", "property": "relaxed structure and ground state", "method": {"name": "MS2", "program": "VASP 6.6.1", "in_general": "The crystal is relaxed with density functional theory in VASP, a plane-wave PAW code, using MS2, a meta-GGA functional, with spin. DFT starts from a learned potential's guess (PET-MAD or PET-OMat) where that lies near the starting structure, and from the starting structure too where the guess goes far. A few collinear magnetic orders are tried wherever a moment survives, and the relaxation keeps the starting symmetry unless such an order lowers it. All this is at 0 K, for perfectly ordered crystals, without zero-point energy, spin–orbit coupling, a Hubbard U or long-range dispersion forces. VASP gives the energies, forces and stresses, and our own optimiser moves the atoms and the cell, with the stress corrected for the finite cutoff. In our tests, runs on one structure settled in states up to 0.17 eV per atom apart, and volumes were up to 8% too small.", "caveats": ["In our tests on magnetic metals, MS2's runs in VASP on one structure settled in states up to 0.17 eV per atom apart."]}, "caution": "Some of these results are doubtful; see the notes after them.", "structure": {"cell": {"a": 3.458}, "sites": [["Ni", "3c", 0, 0.5, 0.5], ["Si", "1a", 0, 0, 0]], "relaxed_in": "MS2", "starting_structure": "a calculated one from the Materials Project", "before_relaxation": {"space_group": "Pm-3m", "cell": {"a": 3.464}, "sites": [["Ni", "3c", 0, 0.5, 0.5], ["Si", "1a", 0, 0, 0]]}}, "values": {"volume_Å3_per_atom": 10.34, "density_g_per_cm3": 8.2, "formation_energy_eV_per_atom": -0.387, "band_gap_eV": 0.0, "magnetic_order": "ferromagnetic", "net_spin_moment_μB_per_formula_unit": 0.26, "largest_atomic_spin_moment_μB": 0.1}, "notes_on_the_results": {"notes": ["Relaxed Ni₃Si: space group Pm-3m, 4 atoms in the primitive cell, 10.34 Å³ per atom, 8.20 g/cm³", "Neighbours: Ni has 8 Ni at 2.45 Å and 4 Si at 2.45 Å [cuboctahedron]. Si has 12 Ni at 2.45 Å [cuboctahedron]. The shortest Si–Si distance is 3.46 Å.", "Formation energy: −0.387 eV per atom, from ferromagnetic fcc Ni (space group Fm-3m) and Si (space group Fd-3m).", "Magnetism: undecided, since the lowest states are too close to rank with confidence. The results here are for one of them, which is ferromagnetic, with a net moment of 0.26 μB per formula unit (μ₀M = 0.073 T). The moments within atomic spheres, whose radii are about 0.4 of each atom's shortest bond and so grow with it, are Ni 0.10 μB. DFT often gives a metal weak moments that the real one lacks, so these may not be real.", "No state is clearly lower than this one, of those found from seven collinear starts. On the structure relaxed from parallel spins, rougher runs with fewer k-points give the states these energies in meV per Ni: parallel, 0; no moments, +0.9. With each relaxed and with the full k-points, the best other state lies 1.1 meV per Ni higher. One rougher run, whose opposed spins are slight within the atomic spheres, ended 0.2 meV per Ni below parallel spins, and isn't counted among the other states.", "Band gap (MS2): none, so it is a metal. The density of states at the Fermi level, averaged over about 0.1 eV, is 0.47 per eV per atom. Its spin polarisation is 55%, in favour of the minority spin."]}, "run_times": {"this_calculation": ["VASP, MS2 single point, 11 runs (light settings): from 46 s (4 atoms, 9×9×9 k-mesh) to 18 min (8 atoms, 432 k-points, spin-polarised) on 4 vCPUs, summing to 55 min.", "The learned potential PET-OMat, finite-difference Hessian to precondition DFT's relaxation, 3 runs (4 atoms): 9 to 11 s each on 4 vCPUs (AMD EPYC), summing to 30 s.", "VASP, MS2 relaxation (4 atoms, 500 k-points, spin-polarised, 3 steps): 5.7 min on 4 vCPUs (Intel Xeon).", "VASP, MS2 relaxation, 2 runs (4 atoms, 2,916 k-points, 3 steps): 3.8 min and 8.1 min (spin-polarised) on 16 vCPUs.", "VASP, MS2 single point with band energies (4 atoms, 2,916 k-points, bands at 118 k-points, spin-polarised): 4.9 min on 16 vCPUs (AMD EPYC).", "Together these used 8.5 vCPU-hours."]}}